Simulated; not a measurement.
{"formula": "Au6Ga2Al", "space_group": "P-62m", "property": "orbital make-up of the electronic states", "method": {"name": "r²SCAN, with Löwdin's projections of the states", "program": "our DFT code", "known_error": "In our tests on 61 crystals, our DFT code and VASP agreed within 0.05 eV on a centre and 1 point on a share nine times in ten, but another choice of orbitals often changes a share by 10 to 60% of itself, and typically moves a centre by 0.1 eV, or by 0.3 for an early metal's d and 0.7 for a metal's p."}, "notes": ["Our DFT code projects the states on free atoms' orbitals, made orthogonal by Löwdin's method, and our own script averages over energy, so counts and shares are approximate.", "A shell's centre is the mean energy of the middle 80% of its filled states, over all its element's atoms, and its marks are the means around their 10% and 90% points. Its count includes its share of the bonds, so a formally empty shell has one too.", "Energies are from the Fermi level, and states are counted down to −12 eV, or −17 for Ga 4s, Ga 4p and Al 3p. A shell may have gaps between its marks, so its centre is a mean and needn't be a level. Weight in a distant band can pull a mark far out, and the centre too.", "Densities of states are of both spins, and are converged to about 5%, except beside narrow peaks and in dips. Those at the Fermi level are averaged over about 0.1 eV, so beside a steep edge they take in its tail.", "The rest of the states lies in shells that aren't named, such as most elements' outer s, or in no orbital, as between the atoms. Most metals' empty p shells aren't projected on, so their neighbours' counts and shares take in part of that weight.", "These states are calculated without spin–orbit coupling, which would split Au 5d."], "caution": "The crystal's structure or ground state is in some doubt; see the notes after the results.", "structure": {"cell": {"a": 6.759, "c": 3.977}, "sites": [["Au", "3f", 0.2576, 0, 0], ["Au", "3g", 0.6027, 0, 0.5], ["Ga", "2c", "1/3", "2/3", 0], ["Al", "1b", 0, 0, 0.5]], "relaxed_in": "r²SCAN", "starting_structure": "a calculated one from the Alexandria database"}, "values": {"filled_shells": {"Au 5d": {"electrons_per_atom": 9.6, "centre_eV": -5.06, "lower_mark_eV": -6.8, "upper_mark_eV": -3.5}, "Ga 4s": {"electrons_per_atom": 1.4, "centre_eV": -6.83, "lower_mark_eV": -9.6, "upper_mark_eV": -1.1}, "Ga 4p": {"electrons_per_atom": 2.4, "centre_eV": -4.3, "lower_mark_eV": -7.7, "upper_mark_eV": -0.7}, "Al 3p": {"electrons_per_atom": 2.5, "centre_eV": -4.72, "lower_mark_eV": -8.1, "upper_mark_eV": -0.9}}, "states_at_the_fermi_level_per_eV_per_atom": 0.28, "mean_states_per_eV_per_atom_in_ranges_from_the_fermi_level": {"−1.5 to 0 eV": 0.3, "−0.3 to 0 eV": 0.28, "0 to 0.3 eV": 0.3, "0 to 1.5 eV": 0.31}, "shares_at_the_fermi_level_percent": {"Ga 4p": 25, "Au 5d": 21, "Ga 4s": 10, "Al 3p": 9, "the rest": 35}, "states_at_the_fermi_level_per_eV_per_atom_of_its_element": {"Au 5d": 0.087, "Ga 4s": 0.13, "Ga 4p": 0.32, "Al 3p": 0.22}}, "ground_state": {"method": "r²SCAN", "program": "our DFT code", "energy_above_hull_meV_per_atom": 95, "magnetic_order": "none"}, "notes_on_the_results": {"notes": ["Within 1.5 eV of the Fermi level the density of states, per eV and atom and averaged over about 0.1 eV, is highest (0.39) at the upper end of that range. Within 1.5 eV of the Fermi level it is lowest (0.22) at −1.25 eV.", "The remaining notes are on the crystal's structure and ground state.", "Started from a learned potential's guess instead, DFT relaxes the crystal into another form, with space group P-62m and 16.94 Å³ per atom, which is 19 meV per atom lower, and which the energy above the hull doesn't count."]}, "run_times": {"this_property": ["Our DFT code, r²SCAN single point with density of states (9 atoms, 324 k-points, 2,057-point k-mesh for the density of states): 1.8 min on 4 vCPUs (Intel Xeon)."]}}